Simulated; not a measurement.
{"formula": "LaTaO4", "space_group": "Cmc2_1", "property": "orbital make-up of the electronic states", "method": {"name": "r²SCAN, with Löwdin's projections of the states", "program": "our DFT code", "known_error": "In our tests on 61 crystals, our DFT code and VASP agreed within 0.05 eV on a centre and 1 point on a share nine times in ten, but another choice of orbitals often changes a share by 10 to 60% of itself, and typically moves a centre by 0.1 eV, or by 0.3 for an early metal's d and 0.7 for a metal's p."}, "notes": ["Our DFT code projects the states on free atoms' orbitals, made orthogonal by Löwdin's method, and our own script averages over energy, so counts and shares are approximate.", "A shell's centre is the mean energy of the middle 80% of its filled states, over all its element's atoms, and its marks are the means around their 10% and 90% points. Its count includes its share of the bonds, so a formally empty shell has one too.", "What a shell has below the lowest energy that is counted, as in the 2s bands of N, O and F, is left out, so its count can be short.", "Energies are from the valence-band top, and states are counted down to −12 eV. A shell may have gaps between its marks, so its centre is a mean and needn't be a level. Weight in a distant band can pull a mark far out, and the centre too.", "The shares of the highest filled and the lowest empty state are means over any states that are degenerate with them. Those within 0.3 eV can differ, since a flatter band nearby can outweigh that state.", "The rest of the states lies in shells that aren't named, such as most elements' outer s, or in no orbital, as between the atoms. Most metals' empty p shells aren't projected on, so their neighbours' counts and shares take in part of that weight.", "The d shell of La is wide enough to take in part of the neighbours' states, so its weight in the filled states can be too high.", "The f shell of La is empty in the free atom, so its count is mixed in from other states, and its weight in the filled states depends much on the projection.", "r²SCAN puts the empty f levels of La too low, so their share of the lowest empty states can be too high.", "These states are calculated without spin–orbit coupling, which would split Ta 5d.", "The remaining notes are on the crystal's structure and ground state.", "In a wide-gap oxide of Ti, V, Nb, Ta, Mo or W, the gap in r²SCAN is typically 0 to 15% below the measured edge of absorption, by our tests."], "structure": {"cell": {"a": 3.952, "b": 14.714, "c": 5.648}, "sites": [["La", "4a", 0, 0.1712, 0], ["Ta", "4a", 0, 0.4149, 0.047], ["O", "4a", 0, 0.0865, 0.5798], ["O", "4a", 0, 0.301, 0.2534], ["O", "4a", 0, 0.3368, 0.78], ["O", "4a", 0, 0.4693, 0.3898]], "relaxed_in": "r²SCAN", "starting_structure": "a measured one from the Crystallography Open Database"}, "values": {"filled_shells": {"La 5d": {"electrons_per_atom": 1.0, "centre_eV": -2.46, "lower_mark_eV": -4.1, "upper_mark_eV": -0.8}, "La 4f": {"electrons_per_atom": 0.2, "centre_eV": -1.32, "lower_mark_eV": -3.1, "upper_mark_eV": -0.3}, "Ta 5d": {"electrons_per_atom": 2.3, "centre_eV": -3.48, "lower_mark_eV": -4.6, "upper_mark_eV": -1.8}, "O 2p": {"electrons_per_atom": 4.8, "centre_eV": -1.96, "lower_mark_eV": -4.1, "upper_mark_eV": -0.4}}, "shares_within_0.3_eV_of_the_valence_band_top_percent": {"O 2p": 95, "La 4f": 1, "La 5d": 1, "Ta 5d": 1, "the rest": 2}, "shares_within_0.3_eV_of_the_conduction_band_bottom_percent": {"Ta 5d": 77, "O 2p": 11, "La 4f": 6, "La 5d": 5, "the rest": 1}, "shares_of_the_highest_filled_state_percent": {"O 2p": 97, "La 5d": 1, "the rest": 1}, "shares_of_the_lowest_empty_state_percent": {"Ta 5d": 76, "O 2p": 11, "La 4f": 10, "La 5d": 3, "the rest": 1}}, "ground_state": {"method": "r²SCAN", "program": "our DFT code", "energy_above_hull_meV_per_atom": 0, "magnetic_order": "none"}, "run_times": {"this_property": ["Our DFT code, r²SCAN single point with density of states (12 atoms, 245 k-points, 2,250-point k-mesh for the density of states): 33 s on 16 vCPUs (AMD EPYC)."]}}